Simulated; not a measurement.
{"formula": "Rb2Au2P2S6", "space_group": "C2/m", "property": "Bader charges", "method": {"name": "r²SCAN+rVV10, with Bader's analysis of the density", "program": "our DFT code", "known_error": "In our tests on over 100 crystals, our DFT code's and VASP's mean charges of an element differed by 0.01 e in the median, and by about 0.3 e at most, in perchlorates, where our DFT code's match a calculation with all the electrons."}, "notes": ["Sites are numbered by element in the order of the structure's list, and are given only where an element's atoms differ by 0.05 e or more.", "A Bader charge is not an oxidation state: in a salt it's usually smaller, and in an alloy it also counts how the atoms share the space.", "Our own script averages the atoms' charges, and gives any maximum of the density on a bond between two like atoms of a non-metal or metalloid to those atoms.", "The values leave out spin–orbit coupling.", "The remaining notes are on the crystal's structure and ground state.", "The gap in r²SCAN+rVV10 is typically 20 to 30% too narrow, by our tests."], "structure": {"cell": {"a": 12.083, "b": 6.899, "c": 7.879, "beta": 114.35}, "sites": [["Rb", "4i", 0.2042, 0, 0.7343], ["Au", "4g", 0, 0.244, 0], ["P", "4i", 0.4726, 0, 0.3446], ["S", "4i", 0.2937, 0, 0.2085], ["S", "8j", 0.0604, 0.2517, 0.3177]], "relaxed_in": "r²SCAN+rVV10", "starting_structure": "a calculated one from the Open Quantum Materials Database"}, "values": {"mean_charges_e": {"Rb": 0.84, "Au": 0.11, "P": 1.29, "S": -0.75}, "charges_of_unlike_sites_e": {"S1": -0.94, "S2": -0.65}, "mean_basin_volumes_Å3": {"Rb": 26.4, "Au": 27.6, "P": 11.0, "S": 28.2}}, "ground_state": {"method": "r²SCAN+rVV10", "program": "our DFT code", "energy_above_hull_meV_per_atom": 0, "magnetic_order": "none"}, "run_times": {"this_property": ["Our DFT code, r²SCAN+rVV10 single point with Bader charges (12 atoms, 144 k-points): 12 s on 16 vCPUs (Intel Xeon)."]}}